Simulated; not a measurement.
{"formula": "Nb5GaSb2", "space_group": "I4/mcm", "property": "optical response and colour of a metal", "method": {"name": "r²SCAN", "program": "dft", "known_error": "In our tests on 21 metals, its reflectance near 633 nm missed the measured one by 4 percentage points in the median, but by 19 to 28 in copper, TiN and AuAl₂, and in an earlier test by 38 in VN."}, "notes": ["The spectrum is that of independent particles, without local fields or spin–orbit coupling. The free electrons' damping isn't calculated, but taken as 0.1 eV. The transitions between bands are smeared by 0.1 eV, and their lifetimes, which would smooth peaks and dips, are left out.", "A reflectance is a flat surface's at normal incidence, and the colour is that of its mirror reflection in daylight. They and ε are means over polarisations. The film is free-standing and has that mean ε, and the sunlight is AM1.5G. The sphere is far smaller than the wavelength, and a value for a range is a mean over photon energy.", "The lowest plasmon is taken as the first energy at which ε₁ rises through zero with an ε₂ under 2, or under 5 if that zero is sharp. The strongest peak of energy loss can lie far higher. Over 8 eV ε₁ often grazes zero, so the plasmon can be many eV wide, and another zero could have counted. Its energy hasn't been tested against measurement."], "values": {"unscreened_plasma_energy_of_free_electrons_eV": 3.2, "least_unscreened_plasma_energy_over_polarisations_eV": 2.97, "polarisation_of_plasmon_and_onset": "along c", "lowest_plasmon_eV": 19.76, "interband_onset_eV": null, "reflectance_percent": {"450 nm": 51, "550 nm": 54, "633 nm": 57, "650 nm": 57}, "permittivity_at_633_nm": {"ε1": -0.02, "ε2": 24}, "interband_ε2": {"0.5 eV": 72, "0.75 eV": 51, "1 eV": 39, "1.25 eV": 31, "1.5 eV": 30, "2 eV": 23, "3 eV": 15, "5 eV": 10}, "plasmonic_quality_−ε1/ε2_at_633_nm": 0.0, "colour_CIELAB": {"L*": 78, "a*": 1, "b*": 3, "C*": 3}, "sunlight_absorbed_by_an_opaque_piece_percent": 42, "daylight_through_a_10_nm_film_percent": 21, "width_of_hyperbolic_range_eV": 0.0, "absorption_of_a_small_sphere_in_water_um2_per_um3": {"400 to 700 nm": 13, "700 to 1350 nm": 4.4}, "mean_interband_ε2_from_800_to_2500_nm": 42}, "structure": {"cell": {"a": 10.588, "c": 5.213}, "sites": [["Nb", "4b", 0, 0.5, 0.25], ["Nb", "16k", 0.0722, 0.2199, 0], ["Ga", "4a", 0, 0, 0.25], ["Sb", "8h", 0.1685, 0.6685, 0]], "relaxed_in": "r²SCAN", "starting_structure": "a calculated one from the Materials Cloud three-dimensional crystals database, as copied in the data set Massive Atomic Diversity"}, "ground_state": {"method": "r²SCAN", "program": "dft", "energy_above_hull_meV_per_atom": 9, "magnetic_order": "none"}, "notes_on_the_results": {"notes": ["The free electrons' plasma energy is 3.20 eV (3.0 across c and 3.6 along c). The plasmon is given for light polarised along c, where the crystal conducts best. That polarisation's ε₁ first rises through zero at 2.15 eV, but with an ε₂ of 19 that is too damped to count as a plasmon. The lowest zero that is sharp, or has little loss, is the plasmon at 19.76 eV.", "Up to 8 eV, the mean ε₂ of the transitions between bands has a local peak of 11 at 7.0 eV. For light polarised along c, the ε₂ of the transitions between bands is already over 1 at 0.3 eV, the lowest energy that is looked at, so no onset is given. A clear window, in which it stays under 1 just above the plasmon, is looked for only where the plasmon lies under 5 eV.", "At 633 nm, by axis, ε is 2.1 + 26i across c and −4.3 + 22i along c. Depending on the polarisation, it reflects 56% across c and 59% along c, a contrast of 3 points.", "The absorption of a small sphere of it in water has no strong, clear peak between 0.5 and 5 eV, but rises to 50 μm² per μm³ by 5 eV. The sphere's plasmon needs ε₁ near −3.5 and a small ε₂.", "From 0.81 eV to 2.14 eV, ε₁ is negative for one polarisation and positive for another, and that is the widest of several such stretches. But to count as hyperbolic it has to be larger in size than ε₂ in both, and no such range is 0.05 eV wide. Within that stretch it comes nearest at 1.78 eV, where ε is 4.4 + 26i across c and −4.6 + 27i along c."]}, "run_times": {"this_property": ["r²SCAN single point with independent-particle optics (16 atoms, 192 k-points, 136 empty bands): 49 min on 4 vCPUs (AMD EPYC)."]}}